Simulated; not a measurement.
{"material": "amorphous SiO₂/largely crystalline HfO₂ with an oxide layer of 75% Y and 25% B", "family": "dipole layers between amorphous silica and largely crystalline hafnia", "design": {"dopant": "Y", "codopant": "B", "share": 25}, "added_cations_1e14_per_cm2": {"B": 1.81, "Y": 5.44}, "method": "Learned potentials made this structure. NEP89 quenched the two films, and PET-MAD relaxed them, and then, with every mass set to 25 u, melted the middle of the stack at 5000 K, held it at 3200 K for 4.5 ps, cooled it to 1400 K in 9 ps and then to 100 K, and relaxed it. r²SCAN at 500 eV (PAW, Γ point, dipole correction) then relaxed it for up to 12 steps, towards 0.12 eV/Å. Atoms tagged 0 stayed where the potentials put them, and those tagged 2 moved as one body. The undoped stacks' and crystalline oxides' values were calculated beforehand in the DFT code, with the same PAW files. A threshold shift is the vacuum step of a blank, which is the same stack with a layer of HfO₂, less this stack's.", "check_against_measurements": "This method missed its check: for six elements, differences between mean shifts were 0.32 V off, where 0.25 was allowed and predicting no change gives 0.44. That supports a large change's direction, and not its size. The other quantities are unchecked. No measured shift was compared for B. Measured with Y alone, in other stacks: −0.14 V for 0.1 nm of its oxide, and −0.22 V for 0.7 nm (Zheng et al., IEEE Transactions on Electron Devices, 2022).", "limits": "There is no silicon channel, gate metal or fixed charge, and the layer was put at the interface by hand. The potentials have no explicit long-range electrostatics. PET-MAD's energies favour large dipoles more than r²SCAN's do, so it probably exaggerates differences between layers. The slab's free faces can set its gap. The melt's height is fixed by an assumed volume for each oxide, which the added thickness mostly repeats.", "note": "This is one small glass. Its step scatters from glass to glass by 0.6 to 1.2 V, depending on the layer, so only the mean of many is a prediction. A state's shares are as the DFT code divides it among the atoms, and another division would give other shares.", "zero_of_the_shifts": "The blank only adds HfO₂ to HfO₂, which should shift nothing, yet its vacuum step lies 0.26 ± 0.05 V from that of the stack with no layer, for an unknown cause. So the zero of these shifts is unsure by about that much, and those from the blank were mostly more negative than the measured ones.", "threshold_shift_of_all_cells_V": {"mean": -0.289, "standard_error": 0.069, "cells": 127, "mean_from_the_stack_with_no_layer": -0.021}, "r2SCAN": {"vacuum_step_hafnia_less_silica_eV": -1.93, "slab_gap_eV": 3.51, "highest_filled_state_shares": {"O": 0.94, "Si": 0.03, "Hf": 0.01, "Y": 0.01, "B": 0.0}, "lowest_empty_state_shares": {"O": 0.4, "Si": 0.0, "Hf": 0.6, "Y": 0.0, "B": 0.0}, "threshold_shift_V": 0.069, "largest_force_left_eV_per_angstrom": 0.066, "dopants": {"B": {"effective_coordination_number": 2.96, "oxygen_bond_angstrom": 1.367, "share_of_its_oxygens_on_Si": 0.33, "share_of_its_oxygens_on_Hf": 0.33}, "Y": {"effective_coordination_number": 4.74, "oxygen_bond_angstrom": 2.248, "share_of_its_oxygens_on_Si": 0.38, "share_of_its_oxygens_on_Hf": 0.48}}, "Si_O_Si_bridges": 42, "oxygens_on_one_Si": 12, "O_O_bonds": 0}, "structure_from_the_learned_potentials": {"cell_angstrom": [10.5, 10.5, 29.0], "elements": "O O O O Si O Si O O O O O Si O O Si Si Si O Si Si O O O Si O Si O O Si O O O Si O O O O O Si Si O O Si O O O O O Si Si O O O O O O Si Si O Si O O O Si Si O O Si O O Si O Hf Hf O O O O O O O O O O O O Hf O O Hf Hf O O O Hf Hf O O Hf O Hf Hf O Hf Hf Hf Hf O O Hf O Hf O O O O O O O O O O Hf O O O O Hf Hf Hf Hf O O O O Hf O Hf O O Hf O O Y B Y O O O Y Y O O O Y O O Y O B O O O", "tags": "01001111001000010100011011110001001000001110110010001011111100011010110121211222221112211222122211121112112111222212111121112122211212222221211111111111111111111111", "positions_angstrom": [[7.958, 3.794, 7.63], [6.309, 8.621, 9.976], [5.118, 6.359, 5.33], [9.864, 5.05, 6.079], [2.842, 9.817, 9.502], [0.665, 2.88, 9.654], [3.373, 3.518, 11.082], [5.347, 0.136, 12.809], [9.252, 0.925, 7.781], [0.346, 1.408, 5.648], [4.562, 4.594, 11.33], [6.62, 9.999, 7.644], [1.799, 3.466, 8.592], [5.679, 4.941, 7.418], [5.818, 0.955, 5.47], [1.702, 7.779, 11.327], [1.825, 1.175, 6.326], [6.869, 7.761, 11.232], [1.164, 7.209, 6.536], [4.845, 2.131, 6.021], [5.746, 4.946, 5.786], [6.624, 3.361, 9.676], [6.437, 2.282, 11.987], [1.703, 10.051, 6.331], [0.798, 1.401, 10.337], [5.623, 6.812, 11.743], [6.832, 9.065, 17.408], [8.752, 2.877, 11.306], [5.318, 7.782, 7.659], [0.31, 5.913, 7.11], [3.46, 8.271, 5.985], [3.935, 2.022, 11.4], [8.858, 8.914, 8.81], [5.643, 9.071, 8.592], [2.835, 6.607, 11.333], [2.117, 8.838, 8.41], [7.311, 4.863, 5.321], [4.976, 3.59, 5.269], [1.847, 2.175, 7.614], [2.095, 8.552, 6.811], [9.465, 7.504, 9.464], [2.599, 9.049, 10.888], [7.671, 0.855, 9.899], [9.296, 1.217, 6.152], [10.367, 6.232, 17.91], [3.123, 3.691, 9.454], [4.357, 10.012, 8.91], [9.771, 6.56, 8.136], [8.248, 6.901, 10.518], [6.4, 3.652, 8.102], [5.002, 7.804, 6.059], [8.697, 2.614, 5.575], [0.36, 7.534, 10.351], [8.28, 0.032, 5.602], [10.195, 0.26, 10.014], [0.564, 1.598, 11.931], [2.135, 3.836, 12.041], [8.893, 0.062, 9.099], [5.013, 1.67, 12.561], [1.143, 8.126, 12.817], [6.719, 10.214, 6.006], [3.318, 1.574, 5.748], [5.481, 2.404, 7.531], [8.791, 0.746, 13.068], [9.599, 1.98, 12.53], [8.514, 4.124, 6.133], [2.181, 0.759, 9.776], [6.064, 8.851, 5.382], [7.337, 2.269, 10.66], [7.479, 8.482, 12.499], [1.253, 4.799, 7.843], [4.204, 5.999, 12.044], [6.398, 2.407, 21.907], [9.209, 9.54, 19.608], [7.862, 2.405, 23.3], [7.236, 8.312, 16.038], [10.32, 4.26, 19.92], [1.145, 5.908, 21.91], [1.145, 9.412, 21.907], [1.148, 2.411, 21.917], [9.12, 9.421, 21.709], [3.909, 7.661, 23.666], [10.372, 2.447, 17.866], [2.785, 8.743, 17.975], [10.354, 7.647, 14.79], [6.715, 4.153, 23.729], [3.872, 9.422, 21.71], [1.264, 0.895, 18.129], [5.135, 0.118, 15.547], [3.907, 4.159, 23.677], [5.285, 7.656, 22.2], [7.867, 5.904, 23.299], [2.294, 2.799, 18.458], [1.47, 7.66, 23.719], [9.123, 2.408, 21.718], [5.279, 0.658, 22.199], [5.415, 2.097, 15.68], [4.566, 2.473, 13.935], [0.176, 9.474, 18.239], [0.029, 0.66, 22.202], [5.084, 0.571, 20.093], [3.708, 9.48, 16.289], [6.276, 4.191, 18.199], [6.72, 7.655, 23.725], [3.917, 6.065, 19.613], [3.98, 9.31, 19.602], [7.867, 9.409, 23.296], [3.935, 2.186, 19.514], [10.342, 0.807, 20.053], [4.829, 4.135, 19.977], [2.617, 5.908, 23.296], [6.394, 9.407, 21.91], [2.616, 2.409, 23.304], [9.155, 4.159, 23.673], [7.734, 4.104, 19.794], [1.463, 0.658, 23.728], [7.186, 1.807, 14.978], [7.298, 0.148, 17.159], [5.116, 7.635, 20.101], [8.086, 5.343, 14.436], [9.154, 0.657, 23.674], [10.095, 7.638, 20.059], [2.673, 0.48, 19.488], [9.029, 5.736, 19.447], [6.712, 0.658, 23.725], [7.747, 2.434, 17.784], [3.905, 0.66, 23.673], [1.466, 4.162, 23.731], [0.032, 7.66, 22.197], [9.133, 2.547, 19.527], [1.246, 7.639, 18.668], [0.031, 4.157, 22.205], [7.952, 5.401, 17.697], [9.122, 5.91, 21.713], [9.159, 7.662, 23.666], [3.874, 5.905, 21.713], [2.616, 9.412, 23.294], [3.872, 2.412, 21.718], [5.279, 4.154, 22.204], [0.18, 5.989, 13.1], [6.396, 5.903, 21.914], [1.205, 4.315, 17.449], [2.278, 5.795, 18.454], [7.929, 0.749, 19.353], [8.868, 6.701, 16.001], [0.372, 7.313, 13.607], [1.539, 4.431, 13.961], [9.8, 3.264, 13.555], [7.784, 8.499, 18.631], [5.042, 5.769, 17.953], [4.402, 5.756, 15.691], [8.454, 3.464, 15.584], [5.062, 2.433, 17.866], [2.594, 4.485, 15.987], [2.533, 7.691, 20.17], [7.092, 10.145, 13.921], [5.247, 9.172, 17.826], [6.115, 4.065, 16.127], [8.828, 5.078, 12.503], [3.75, 7.761, 15.496], [7.554, 1.094, 18.07], [2.232, 0.418, 16.508], [10.446, 4.454, 15.897], [3.802, 5.702, 13.587]]}, "structure_after_r2SCAN": {"cell_angstrom": [10.5, 10.5, 29.0], "elements": "O O O O Si O Si O O O O O Si O O Si Si Si O Si Si O O O Si O Si O O Si O O O Si O O O O O Si Si O O Si O O O O O Si Si O O O O O O Si Si O Si O O O Si Si O O Si O O Si O Hf Hf O O O O O O O O O O O O Hf O O Hf Hf O O O Hf Hf O O Hf O Hf Hf O Hf Hf Hf Hf O O Hf O Hf O O O O O O O O O O Hf O O O O Hf Hf Hf Hf O O O O Hf O Hf O O Hf O O Y B Y O O O Y Y O O O Y O O Y O B O O O", "tags": "01001111001000010100011011110001001000001110110010001011111100011010110121211222221112211222122211121112112111222212111121112122211212222221211111111111111111111111", "positions_angstrom": [[7.958, 3.794, 7.63], [6.341, 8.615, 9.952], [5.118, 6.359, 5.33], [9.864, 5.05, 6.079], [2.852, 9.834, 9.471], [0.68, 2.892, 9.653], [3.491, 3.522, 10.928], [5.263, 0.094, 12.753], [9.252, 0.925, 7.781], [0.346, 1.408, 5.648], [4.662, 4.615, 11.179], [6.62, 9.999, 7.644], [1.799, 3.466, 8.592], [5.679, 4.941, 7.418], [5.818, 0.955, 5.47], [1.789, 7.783, 11.244], [1.825, 1.175, 6.326], [6.927, 7.775, 11.205], [1.164, 7.209, 6.536], [4.845, 2.131, 6.021], [5.746, 4.946, 5.786], [6.654, 3.347, 9.671], [6.51, 2.153, 11.945], [1.703, 10.051, 6.331], [0.838, 1.395, 10.3], [5.699, 6.822, 11.72], [7.187, 9.23, 17.074], [8.822, 2.848, 11.244], [5.318, 7.782, 7.659], [0.31, 5.913, 7.11], [3.46, 8.271, 5.985], [4.052, 2.023, 11.193], [8.858, 8.914, 8.81], [5.643, 9.071, 8.592], [2.936, 6.626, 11.154], [2.117, 8.838, 8.41], [7.311, 4.863, 5.321], [4.976, 3.59, 5.269], [1.847, 2.175, 7.614], [2.095, 8.552, 6.811], [9.498, 7.52, 9.448], [2.636, 9.094, 10.863], [7.694, 0.826, 9.878], [9.296, 1.217, 6.152], [10.722, 6.32, 17.629], [3.187, 3.71, 9.328], [4.357, 10.012, 8.91], [9.771, 6.56, 8.136], [8.311, 6.9, 10.511], [6.4, 3.652, 8.102], [5.002, 7.804, 6.059], [8.697, 2.614, 5.575], [0.399, 7.53, 10.335], [8.28, 0.032, 5.602], [10.225, 0.261, 9.993], [0.673, 1.581, 11.894], [2.244, 3.817, 11.868], [8.915, 0.055, 9.089], [5.022, 1.627, 12.428], [1.331, 8.135, 12.758], [6.719, 10.214, 6.006], [3.318, 1.574, 5.748], [5.481, 2.404, 7.531], [8.936, 0.729, 13.009], [9.699, 1.977, 12.459], [8.514, 4.124, 6.133], [2.206, 0.78, 9.709], [6.064, 8.851, 5.382], [7.393, 2.25, 10.621], [7.552, 8.551, 12.423], [1.253, 4.799, 7.843], [4.275, 6.008, 11.9], [6.798, 2.527, 21.587], [9.592, 9.651, 19.281], [8.263, 2.525, 22.979], [7.512, 8.493, 15.674], [10.715, 4.365, 19.583], [1.545, 6.028, 21.59], [1.545, 9.532, 21.586], [1.548, 2.531, 21.596], [9.521, 9.541, 21.389], [4.309, 7.781, 23.346], [10.706, 2.497, 17.598], [3.17, 8.831, 17.629], [10.895, 7.535, 14.859], [7.115, 4.273, 23.409], [4.272, 9.542, 21.39], [1.615, 0.991, 17.83], [5.465, 0.34, 15.419], [4.307, 4.279, 23.356], [5.685, 7.776, 21.88], [8.268, 6.024, 22.978], [2.622, 2.894, 18.241], [1.87, 7.78, 23.398], [9.523, 2.528, 21.397], [5.679, 0.778, 21.879], [5.6, 2.336, 15.428], [4.566, 2.533, 13.743], [0.555, 9.588, 17.928], [0.429, 0.781, 21.881], [5.465, 0.691, 19.776], [4.032, 9.624, 15.958], [6.607, 4.339, 17.932], [7.12, 7.776, 23.405], [4.278, 6.205, 19.311], [4.366, 9.435, 19.27], [8.268, 9.529, 22.975], [4.285, 2.297, 19.23], [10.71, 0.902, 19.755], [5.212, 4.27, 19.674], [3.017, 6.028, 22.975], [6.795, 9.527, 21.59], [3.016, 2.529, 22.984], [9.555, 4.28, 23.353], [8.115, 4.229, 19.507], [1.864, 0.778, 23.408], [7.339, 2.053, 14.698], [7.704, 0.287, 16.805], [5.498, 7.762, 19.794], [8.411, 5.494, 14.211], [9.554, 0.777, 23.354], [10.481, 7.758, 19.744], [3.057, 0.573, 19.162], [9.41, 5.85, 19.145], [7.112, 0.778, 23.404], [8.078, 2.576, 17.49], [4.306, 0.781, 23.352], [1.867, 4.282, 23.41], [0.432, 7.78, 21.877], [9.49, 2.652, 19.23], [1.622, 7.746, 18.338], [0.431, 4.277, 21.884], [8.294, 5.52, 17.405], [9.522, 6.03, 21.393], [9.56, 7.782, 23.346], [4.275, 6.025, 21.393], [3.016, 9.532, 22.974], [4.272, 2.533, 21.398], [5.68, 4.274, 21.884], [0.494, 5.968, 13.031], [6.796, 6.024, 21.594], [1.52, 4.398, 17.245], [2.644, 5.918, 18.166], [8.307, 0.854, 19.012], [9.106, 6.869, 15.777], [0.728, 7.247, 13.598], [1.845, 4.35, 13.86], [9.948, 3.289, 13.421], [8.196, 8.62, 18.23], [5.408, 5.943, 17.678], [4.666, 5.892, 15.46], [8.723, 3.594, 15.353], [5.402, 2.586, 17.599], [2.958, 4.514, 15.838], [2.901, 7.836, 19.848], [7.161, 10.245, 13.779], [5.621, 9.314, 17.529], [6.364, 4.267, 15.865], [9.16, 5.134, 12.305], [4.229, 7.935, 15.127], [7.926, 1.226, 17.734], [2.55, 0.559, 16.19], [10.803, 4.417, 15.688], [3.838, 5.683, 13.429]]}, "run_times": ["melt and quench of 2 cells with the learned potential PET-MAD, 64 runs (164 atoms): 1,966 to 5,581 s each on 4 vCPUs (AMD EPYC, Intel Xeon).", "r²SCAN relaxation, 127 runs (164 atoms): 121 to 955 s each on 16 vCPUs (AMD EPYC, Intel Xeon).", "HSE06 single point, 4 runs (164 atoms): 541 to 671 s each on 16 vCPUs (AMD EPYC)."]}